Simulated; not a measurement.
{"what": "the Si 2p and N 1s XPS lines at a defect", "defect": "a vacancy of O", "place": "0.2 Å into the amorphous Si₃N₄ from interface 1, Si₃N₄ under SiO₂", "stack": "SiO₂ on Si₃N₄", "series": ["XPS lines: the O vacancy in a stack of SiO₂ on Si₃N₄, by its depth at interface 1, Si₃N₄ under SiO₂"], "model": "The clean cell has 264 atoms and is 11.3 × 11.3 Å in the plane. It repeats 14 Å of amorphous Si₃N₄ and 12 Å of amorphous SiO₂, with no vacuum. The two glasses are one small, fully bonded network, of about 2.8 g/cm³ in the nitride and 2.3 in the oxide. 7% of the nitride's atoms are H, which its band edges and permittivity leave out. The cell is one of 48 networks that were annealed by switching bonds under a model of springs, with 11 H atoms on chosen sorts of site. The learned potential PET-MAD relaxed the lowest, and r²SCAN chose among eight for a low energy, a clean gap and a usual density. The cell was aged until 47 anneals and pushes with PET-MAD proposed nothing that r²SCAN put 0.01 eV lower. r²SCAN then relaxed its atoms and its period. A real interface has many local structures, and this is only one.", "method": "XPS binding energies by ΔSCF in VASP 6.6.1, with plane waves to 420 eV and PAW potentials, in the screened hybrid HSE06, the meta-GGA r²SCAN and the GGA PBEsol, each self-consistent. A binding energy is the total energy with one core electron taken from one atom, less the ground state's, with the atoms held. The valence electrons relax about the hole. The hole is spherical and has no spin, and the other core electrons are frozen, so there are no multiplets, spin–orbit splittings, satellites or widths. The structures were relaxed beforehand in our DFT code's HSE06. The runs have the one k-point (¼, ¼, ¼). The electron leaves the cell, and the hole's periodic images are removed by this study's own solution of Komsa and Pasquarello's model, with the layers' calculated optical permittivities. That leaves a lone hole at its nearest interface, with the thick layer on each side going on for ever, and with any layer of under 8.5 Å between them as it is. No layer has free carriers. The defect has the lowest form that a search found near its site, from starts that were built by rule or proposed by learned potentials. It's named as it was built, and its bonds show what it became. Only a few of the added and near atoms have a hole. Most near ones were picked for a bond to an added atom or for the largest change of their potential in our DFT code, so they aren't typical. Each charge has the spin that a search for lower electronic states found in our DFT code, and keeps it with the hole. Of the charges that stayed at the defect, those given are up to three that HSE06 has lowest as the Fermi level crosses the gap of amorphous Si₃N₄, with the one at its top, and the neutral one of a bare O vacancy. None under −4 was tried, and those over +4 only for some impurities and added protons. The defect's own images are removed by that model too, with static permittivities, and its cell is lined up with the clean stack at the far atoms. The PAW files are H, N, O and Si_GW. VASP's warning from BRMIX comes once, as a charged cell's run starts from neutral atoms' densities, and is harmless there. Where mixing didn't settle, a run went on by direct minimisation, and any error from FEXCP is that first try's.", "known_errors": "Against measurements, this study's HSE06 values (r²SCAN's at metals) were off on average by 0.32 eV (28.4%) in 55 shifts of atoms at interfaces or defects (with the right sign in 50 of the 51 of 0.3 eV or more), 0.33 eV (12.1%) in 16 shifts between layers (with the right sign in 16 of the 16 of 0.3 eV or more) and 0.42 eV (42% of a typical shift of 1 eV) in 38 lines counted from another element's or from a metal's Fermi level. Our marks are 25% with nine right signs in ten for each of the first two groups, and 0.5 eV for the third. By those, the first misses. Without GeO₂'s values, whose miss led us to change Ge's PAW file, the first group was 0.29 eV (26.6%) off, and the first misses. 49 more measured values have no calculated one. A measured peak's assignment to a bonding is itself often inferred, and some were measured on another shell, as Ga's and Ge's 3d. Of the shifts in the first two groups, Si's 36 were 0.20 eV (10.8%) off. As a test of the frozen core, HSE06's shifts between gas molecules were set against all-electron ΔSCF in PySCF: Si 2p was, on average over 5 shifts, 0.26 eV (12%) too large; N 1s was, on average over 5 shifts, 0.07 eV (2%) off. In r²SCAN, a cell of twice the area moved six shifts in three clean stacks by up to 0.04 eV (4% of a shift of 1 eV), and a 4 × 4 mesh of k-points by up to 0.01. A shift between two layers includes this model's interface dipole. Its error can only be judged from the band offsets, which have the functional's own error too. In our DFT code's HSE06 its barrier for holes from amorphous Si₃N₄ into amorphous SiO₂, as a mean over its interfaces, is 0.28 eV (11%) under one laboratory's measurement. Over this study's defects the size checks average 0.02, 0.03 and 0.07 eV at charges 0, ±1 and ±2 (about 9, 3 and 6% of the initial-state changes), though far-reaching forms have none. At ±3 and ±4, where few have one, the correction for the defect's images averages 0.4 eV (25%). No higher charge has one, so those are the least sure. ", "notes": ["With the defect in charge −1, the carrier's largest share is on Si188, to which the missing atom wasn't bonded; some of its carriers may lie in one of the stack's own traps, and not on the defect.", "An unpaired electron splits the lines of the atoms that it lies on, and the values are of the mean."], "conventions": "A shift is positive where the binding energy is higher, and counts from a layer's mean line in the clean stack: Si 2p and N 1s from that of the amorphous Si₃N₄. A mean line is that of the layer's regular inner atoms, with their mean initial state and the mean screening of up to three of them. A shift's initial-state part is that of the core's Kohn–Sham level in the ground state, and its final-state part is the rest, which comes from how the hole is screened. Each binding energy is calculated as a difference from the same line in a gas, and put on an absolute scale by the measured Si 2p at 107.3 eV in SiH₄ (as given in Ozaki, arXiv:1607.05544, 2016) and N 1s at 405.56 eV in NH₃ (as given in Huang, J. Chem. Theory Comput., 20, 7990, 2024). A shift uses no measured value. The valence edge of amorphous Si₃N₄ is its bulk's, at the layer's middle in the clean stack, in each functional's own bands, and a crystal's includes spin–orbit coupling. Its distance from this cell's last filled level is our DFT code's, with r²SCAN's for PBEsol. A measurement from the Fermi level is higher by that level's height over the edge. An IAO charge is an atom's charge in our DFT code's intrinsic atomic orbitals, in HSE06, without the hole. Atoms keep their numbers in the clean stack. A depth counts from the plane that divides two layers, which an interface's own atoms can lie on either side of. Both interfaces are Si₃N₄ under SiO₂. Added atoms follow the last. A change is an atom's binding energy with the defect, less its own in the clean stack. Places in Å count from the defect's centre, with z across the layers. A size check is what a cell of twice the area, relaxed again, would add to a line's initial-state part, going by the potential at that atom in our DFT code's HSE06. The values don't include it.", "mean_lines_of_the_clean_stack": [{"line": "Si 2p", "layer": "amorphous Si₃N₄", "inner_atoms": 32, "of_which_a_hole_counts_in_the_mean": 3, "shift_eV": "the zero", "Si 2p binding energy from the valence edge of amorphous Si₃N₄, eV": {"HSE06": 100.42, "r²SCAN": 100.98, "PBEsol": 101.09}, "standard_deviation_of_their_initial_state_shifts_in_PBEsol_eV": 0.3, "slope_of_the_layer's_initial_state_shifts_along_z_in_PBEsol_eV_per_nm": 0.0, "part of the line that is screening by the other layers, in the continuum model, eV": 0.04}, {"line": "N 1s", "layer": "amorphous Si₃N₄", "inner_atoms": 42, "of_which_a_hole_counts_in_the_mean": 3, "shift_eV": "the zero", "N 1s binding energy from the valence edge of amorphous Si₃N₄, eV": {"HSE06": 395.91, "r²SCAN": 396.47, "PBEsol": 396.85}, "slope_of_the_layer's_initial_state_shifts_along_z_in_PBEsol_eV_per_nm": 0.0, "part of the line that is screening by the other layers, in the continuum model, eV": 0.05}, {"line": "Si 2p", "layer": "amorphous SiO₂", "inner_atoms": 17, "of_which_a_hole_counts_in_the_mean": 3, "shift_eV": {"HSE06": 1.57, "r²SCAN": 1.61}, "Si 2p binding energy from the valence edge of amorphous Si₃N₄, eV": {"HSE06": 101.99, "r²SCAN": 102.59, "PBEsol": 102.6}, "standard_deviation_of_their_initial_state_shifts_in_PBEsol_eV": 0.21, "slope_of_the_layer's_initial_state_shifts_along_z_in_PBEsol_eV_per_nm": 0.02, "part of the line that is screening by the other layers, in the continuum model, eV": -0.1}], "the_same_atoms_in_the_clean_stack": [{"atom": "Si102", "place": "at interface 1", "bonds_angstrom": {"O262": 1.594, "O220": 1.597, "O255": 1.629, "N61": 1.7}, "iao_charge": 1.75, "Si 2p shift, eV": {"HSE06": 0.9, "r²SCAN": 0.94, "PBEsol": 0.84}, "parts_of_PBEsol's_shift_eV": {"initial_state": 0.25}}, {"atom": "Si108", "place": "0.5 Å into the amorphous Si₃N₄ from interface 1", "bonds_angstrom": {"O255": 1.622, "N32": 1.711, "N34": 1.744, "N67": 1.767}, "iao_charge": 1.57, "Si 2p shift, eV": {"PBEsol": 0.57}, "parts_of_PBEsol's_shift_eV": {"initial_state": 0.28, "final_state": 0.29}}, {"atom": "N23", "place": "3.1 Å into the amorphous Si₃N₄ from interface 1", "bonds_angstrom": {"Si127": 1.76, "Si173": 1.819, "Si188": 1.896}, "bond_angles_degrees": [107, 112, 136], "iao_charge": -1.07, "N 1s shift, eV": {"HSE06": 0.42, "r²SCAN": 0.4}, "parts_of_PBEsol's_shift_eV": {"final_state": -0.26}}], "with_the_defect": [{"charge": "0", "net_spin_moment_mu_B": 0, "place": "0.3 Å into the amorphous Si₃N₄ from interface 1", "new_bonds_angstrom": {"Si102–Si108": 2.43}, "atoms_with_a_hole": [{"atom": "Si102", "which": "1.2 Å from the defect's centre", "place": "0.2 Å into the amorphous Si₃N₄ from interface 1", "bonds_angstrom": {"O262": 1.616, "O220": 1.631, "N61": 1.715, "Si108": 2.426}, "iao_charge": 1.34, "Si 2p shift, eV": {"HSE06": 0.17, "r²SCAN": 0.14, "PBEsol": 0.14}, "parts_of_PBEsol's_shift_eV": {"initial_state": 0.06, "final_state": 0.08}, "change_eV": {"HSE06": -0.74, "r²SCAN": -0.79, "PBEsol": -0.7}, "parts_of_PBEsol's_change_eV": {"initial_state": -0.2, "final_state": -0.5}, "size_check_eV": 0.0}, {"atom": "Si108", "which": "1.5 Å from the defect's centre", "place": "0.5 Å into the amorphous Si₃N₄ from interface 1", "bonds_angstrom": {"N32": 1.751, "N34": 1.771, "N67": 1.787, "Si102": 2.426}, "iao_charge": 1.07, "Si 2p shift, eV": {"HSE06": 0.04, "r²SCAN": -0.01, "PBEsol": 0.03}, "parts_of_PBEsol's_shift_eV": {"initial_state": 0.16, "final_state": -0.13}, "change_eV": {"HSE06": -0.57, "r²SCAN": -0.63}, "parts_of_PBEsol's_change_eV": {"initial_state": -0.13, "final_state": -0.42}, "size_check_eV": -0.03}, {"atom": "N23", "which": "3.2 Å from the defect's centre", "place": "3.1 Å into the amorphous Si₃N₄ from interface 1", "bonds_angstrom": {"Si127": 1.755, "Si173": 1.824, "Si188": 1.895}, "bond_angles_degrees": [106, 113, 135], "iao_charge": -1.07, "N 1s shift, eV": {"HSE06": 0.42, "r²SCAN": 0.39, "PBEsol": 0.37}, "parts_of_PBEsol's_shift_eV": {"initial_state": 0.66, "final_state": -0.29}, "change_eV": {"HSE06": -0.01, "r²SCAN": -0.01, "PBEsol": -0.01}, "parts_of_PBEsol's_change_eV": {"initial_state": 0.02, "final_state": -0.03}, "size_check_eV": 0.01}], "near_atoms_angstrom": {"Si102": [-1.14, -0.4, 0.08], "Si108": [1.22, -0.87, -0.23], "O262": [0.6], "O220": [-1.65, -1.5, 1.17], "N34": [-1.52, 1.38], "N61": [-2.19, -1.28], "N32": [2.74, -0.04, -0.49], "N67": [1.2, -1.96, -1.65], "N23": [-0.82, 1.15, -2.84], "O210": [2.1, 2.43, 0.12], "Si188": [-2.57, 1.0, -2.14], "Si148": [3.22, 1.33], "N72": [-1.21, -3.1], "Si128": [-2.07, -1.94, -2.09], "Si122": [-2.95, 1.91, 0.6], "Si120": [-3.49, -1.21], "O254": [3.11, 0.72, 1.95]}, "PBEsol's initial-state changes of the near atoms' lines, with no hole, eV": {"Si102 2p": -0.2, "Si108 2p": -0.13, "O262 1s": 0.11, "O220 1s": 0.02, "N34 1s": 0.04, "N61 1s": -0.18, "N32 1s": 0.14, "N67 1s": -0.09, "N23 1s": 0.02, "O210 1s": 0.06, "Si188 2p": -0.06, "Si148 2p": 0.07, "N72 1s": -0.03, "Si128 2p": -0.14, "Si122 2p": 0.14, "Si120 2p": -0.07, "O254 1s": -0.02}}, {"charge": "−1", "net_spin_moment_mu_B": 1, "place": "0.3 Å into the amorphous Si₃N₄ from interface 1", "new_bonds_angstrom": {"Si102–Si108": 2.42}, "atoms_with_a_hole": [{"atom": "Si102", "which": "1.3 Å from the defect's centre", "place": "0.1 Å into the amorphous Si₃N₄ from interface 1", "bonds_angstrom": {"O262": 1.61, "O220": 1.637, "N61": 1.697, "Si108": 2.421}, "iao_charge": 1.35, "parts_of_PBEsol's_shift_eV": {"final_state": 0.09}, "parts_of_PBEsol's_change_eV": {"final_state": -0.5}, "size_check_eV": -0.01}, {"atom": "Si108", "which": "1.5 Å from the defect's centre", "place": "0.5 Å into the amorphous Si₃N₄ from interface 1", "bonds_angstrom": {"N32": 1.745, "N34": 1.786, "N67": 1.794, "Si102": 2.421}, "iao_charge": 1.05, "parts_of_PBEsol's_shift_eV": {"initial_state": -0.33, "final_state": -0.18}, "size_check_eV": 0.02}, {"atom": "N23", "which": "3.2 Å from the defect's centre", "place": "3.2 Å into the amorphous Si₃N₄ from interface 1", "bonds_angstrom": {"Si127": 1.707, "Si173": 1.735, "Si188": 2.061}, "bond_angles_degrees": [113, 119, 121], "iao_charge": -1.1, "parts_of_PBEsol's_shift_eV": {"initial_state": -0.68, "final_state": -0.35}, "parts_of_PBEsol's_change_eV": {"final_state": -0.08}, "size_check_eV": -0.04}], "near_atoms_angstrom": {"Si102": [-1.2, -0.39, 0.12], "Si108": [1.14, -0.87, -0.23], "O262": [-1.65, 1.01, 0.78], "N61": [-2.16, -1.29], "N34": [1.46], "O220": [-1.69, -1.56], "N32": [2.67, -0.06], "N67": [-1.96, -1.65], "O210": [1.99, 2.39, 0.15], "N23": [1.07, -2.94], "Si148": [3.12, 1.31, 0.46], "Si188": [-2.48, 1.23, -2.02], "Si128": [-2.06, -1.86, -2.09], "N72": [-1.23, -3.09, -1.14], "Si122": [-3.04, 1.88, 0.63], "O254": [3.03, 0.69, 1.97], "Si146": [2.92, -0.94, 2.11]}, "PBEsol's initial-state changes of the near atoms' lines, with no hole, eV": {"N34 1s": -0.4}}], "agreement_of_the_functionals_on_the_changes": {"margin": 0.1, "all methods": {"on_each_atom's_sign": {"agree": 5, "disagree": 0, "too_close_to_tell": 1}, "on_each_pair's_order": {"agree": 14, "disagree": 0, "too_close_to_tell": 1}}, "r²SCAN against HSE06": {"on_each_atom's_sign": {"agree": 5, "disagree": 0, "too_close_to_tell": 1}, "on_each_pair's_order": {"agree": 14, "disagree": 0, "too_close_to_tell": 1}, "mean_difference": -0.03, "mean_absolute_difference_as_percent_of_the_mean_size": 4.8, "mean_absolute_difference_in_changes_between_atoms_as_percent_of_their_mean_size": 6.8}, "PBEsol against HSE06": {"on_each_atom's_sign": {"agree": 5, "disagree": 0, "too_close_to_tell": 1}, "on_each_pair's_order": {"agree": 14, "disagree": 0, "too_close_to_tell": 1}, "mean_difference": 0.0517, "mean_absolute_difference_as_percent_of_the_mean_size": 5.7, "mean_absolute_difference_in_changes_between_atoms_as_percent_of_their_mean_size": 9.9}}, "median minutes for one hole on 32 CPUs, with each functional starting from the last one's orbitals": {"PBEsol": 3.3, "r²SCAN": 3.9, "HSE06": 16.2}, "run_times": ["single points of the ground state in VASP, in PBEsol, then r²SCAN, then HSE06, 3 runs (263 to 264 atoms): 2,472 to 3,611 s each on 32 vCPUs (AMD EPYC, Intel Xeon).", "single points with a core hole in VASP, in PBEsol, then r²SCAN, then HSE06, 18 runs (263 to 264 atoms): 995 to 3,987 s each on 32 vCPUs (AMD EPYC, Intel Xeon).", "single points with a core hole in VASP, in PBEsol, then r²SCAN, 2 runs (263 atoms): 276 to 789 s each on 32 vCPUs (AMD EPYC)."]}